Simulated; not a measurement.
{"formula": "Ca2Ag12Ga5", "space_group": "R-3m", "property": "orbital make-up of the electronic states", "method": {"name": "r²SCAN, with Löwdin's projections of the states", "program": "our DFT code", "known_error": "In our tests on 61 crystals, our DFT code and VASP agreed within 0.05 eV on a centre and 1 point on a share nine times in ten, but another choice of orbitals often changes a share by 10 to 60% of itself, and typically moves a centre by 0.1 eV, or by 0.3 for an early metal's d and 0.7 for a metal's p."}, "notes": ["Our DFT code projects the states on free atoms' orbitals, made orthogonal by Löwdin's method, and our own script averages over energy, so counts and shares are approximate.", "A shell's centre is the mean energy of the middle 80% of its filled states, over all its element's atoms, and its marks are the means around their 10% and 90% points. Its count includes its share of the bonds, so a formally empty shell has one too.", "Energies are from the Fermi level, and states are counted down to −12 eV, or −17 for Ga 4s and Ga 4p. A shell may have gaps between its marks, so its centre is a mean and needn't be a level. Weight in a distant band can pull a mark far out, and the centre too.", "Densities of states are of both spins, and are converged to about 5%, except beside narrow peaks and in dips. Those at the Fermi level are averaged over about 0.1 eV, so beside a steep edge they take in its tail.", "The rest of the states lies in shells that aren't named, such as most elements' outer s, or in no orbital, as between the atoms. Most metals' empty p shells aren't projected on, so their neighbours' counts and shares take in part of that weight.", "The empty d shell of Ca is projected on for the shares, and not for the counts.", "The d shell of Ca is wide enough to take in part of the neighbours' states, so its weight at the Fermi level can be too high."], "structure": {"cell": {"a": 9.461, "c": 13.854}, "sites": [["Ca", "6c", 0, 0, 0.3385], ["Ag", "18f", 0.3029, 0, 0], ["Ag", "18h", 0.1632, 0.8368, 0.1818], ["Ga", "6c", 0, 0, 0.0921], ["Ga", "9d", 0.5, 0, 0.5]], "relaxed_in": "r²SCAN", "starting_structure": "a calculated one from the Alexandria database"}, "values": {"filled_shells": {"Ag 4d": {"electrons_per_atom": 9.8, "centre_eV": -5.11, "lower_mark_eV": -6.3, "upper_mark_eV": -3.9}, "Ga 4s": {"electrons_per_atom": 1.3, "centre_eV": -6.53, "lower_mark_eV": -9.5, "upper_mark_eV": -1.8}, "Ga 4p": {"electrons_per_atom": 2.6, "centre_eV": -3.4, "lower_mark_eV": -7.3, "upper_mark_eV": -0.5}}, "states_at_the_fermi_level_per_eV_per_atom": 0.25, "mean_states_per_eV_per_atom_in_ranges_from_the_fermi_level": {"−1.5 to 0 eV": 0.32, "−0.3 to 0 eV": 0.28, "0 to 0.3 eV": 0.29, "0 to 1.5 eV": 0.33}, "shares_at_the_fermi_level_percent": {"Ga 4p": 32, "Ca 3d": 15, "Ag 4d": 10, "Ga 4s": 7, "the rest": 37}, "states_at_the_fermi_level_per_eV_per_atom_of_its_element": {"Ca 3d": 0.35, "Ag 4d": 0.038, "Ga 4s": 0.063, "Ga 4p": 0.3}}, "ground_state": {"method": "r²SCAN", "program": "our DFT code", "energy_above_hull_meV_per_atom": 65, "magnetic_order": "none"}, "notes_on_the_results": {"notes": ["Within 1.5 eV of the Fermi level the density of states, per eV and atom and averaged over about 0.1 eV, is highest (0.39) at +1.10 eV. Within 1.5 eV of the Fermi level it is lowest (0.25) at the Fermi level."]}, "run_times": {"this_property": ["Our DFT code, r²SCAN single point with density of states, 2 runs (19 atoms, 5×5×5 k-mesh, 10×10×10 k-mesh for the density of states): 1.7 to 1.8 min each on 16 vCPUs (Intel Xeon).", "Of these, the runs added for the analysis of the shells (methods run: r²SCAN) used 29 vCPU-minutes.", "Of these, the runs added for the analysis of the Fermi level (methods run: r²SCAN) used 27 vCPU-minutes.", "A calculation may also rest on runs that weren't added for it."]}}